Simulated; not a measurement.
{"formula": "Ag3TaTe2Se2", "space_group": "Cmm2", "property": "Seebeck coefficient against doping and temperature", "of": {"carriers": "electrons"}, "method": {"name": "Boltzmann equation at a constant relaxation time, on r²SCAN's bands with spin–orbit coupling and without rVV10", "program": "The DFT code and BoltzTraP2 26.3.1", "known_error": "In our only tests with gaps over 1 eV in r²SCAN, on three oxides and TiCoSb, whose gaps reach 2.2 eV, it fell short of all 14 measured coefficients, typically by a third."}, "notes": ["BoltzTraP2 interpolated the bands from 205 k-points that symmetry leaves distinct, and misses further points near the edges by about 2 meV.", "Each mass is that of one parabolic band with as many electrons and the same conductivity or Seebeck coefficient.", "The values without an axis are for grains of all orientations side by side.", "While one sign of carrier conducts, the coefficient depends on how the relaxation time changes with energy, and not on its length. The second set of values has scattering in proportion to the density of states, which in doped crystals missed measurements by more, nearly always falling short, and sometimes had the wrong sign.", "The highest power factor is sought among the dopings of 10¹⁷ to 10²¹ per cm³ that give the coefficient the carriers' own sign, and leave the Fermi level within 0.5 eV of the gap.", "Doping only moves the Fermi level in the static crystal's bands, which is crude at 10²¹ per cm³. Phonon drag and polarons are left out, and whether the crystal can be so doped or so heated isn't calculated.", "The remaining notes are on the crystal's structure and ground state.", "r²SCAN+rVV10 puts Cu's and Ag's filled d levels too high, so such a compound's gap is typically 0.6 to 1.1 eV too narrow, and can close."], "caution": "Some of these results are doubtful; see the notes after them.", "structure": {"cell": {"a": 8.58, "b": 9.116, "c": 6.233}, "sites": [["Ag", "2a", 0, 0, 0], ["Ag", "4c", 0.25, 0.25, 0.4907], ["Ta", "2a", 0, 0, 0.4968], ["Te", "4d", 0.26, 0, 0.2484], ["Se", "4e", 0, 0.2191, 0.7258]], "relaxed_in": "r²SCAN+rVV10", "starting_structure": "a calculated one, made by putting other elements into a structure from the Materials Project or the Crystallography Open Database and relaxing it with the learned potential PET-OMat"}, "values": {"net_doping_per_cm3": [1e+18, 1e+19, 1e+20, 1e+21], "seebeck_coefficient_microvolt_per_K": {"300 K": [-583, -388, -212, -67], "600 K": [-686, -488, -292, -107], "900 K": [-725, -530, -332, -139]}, "seebeck_coefficient_with_scattering_by_density_of_states_microvolt_per_K": {"300 K": [-478, -283, -114, -23], "600 K": [-598, -401, -211, -52], "900 K": [-642, -463, -267, -84]}, "seebeck_coefficient_by_axis_microvolt_per_K": {"a": {"300 K": [-569, -373, -197, -63], "600 K": [-675, -478, -283, -104], "900 K": [-720, -525, -328, -137]}, "b": {"300 K": [-585, -389, -213, -68], "600 K": [-686, -488, -292, -106], "900 K": [-724, -529, -331, -136]}, "c": {"300 K": [-610, -414, -235, -72], "600 K": [-700, -502, -305, -112], "900 K": [-733, -538, -340, -143]}}, "conductivity_over_relaxation_time_1e18_per_ohm_m_s": {"300 K": [0.021, 0.21, 2.0, 17], "600 K": [0.016, 0.16, 1.6, 13], "900 K": [0.012, 0.12, 1.2, 9.4]}, "conductivity_over_relaxation_time_by_axis_1e18_per_ohm_m_s": {"a": {"300 K": [0.028, 0.28, 2.6, 18], "600 K": [0.02, 0.19, 1.9, 14], "900 K": [0.014, 0.14, 1.3, 10]}, "b": {"300 K": [0.021, 0.2, 2.0, 17], "600 K": [0.016, 0.16, 1.6, 13], "900 K": [0.012, 0.12, 1.1, 9.2]}, "c": {"300 K": [0.015, 0.15, 1.5, 15], "600 K": [0.014, 0.14, 1.3, 11], "900 K": [0.01, 0.1, 1.0, 8.5]}}, "undoped_seebeck_coefficient_microvolt_per_K": {"900 K": 438}, "undoped_seebeck_coefficient_with_scattering_by_density_of_states_microvolt_per_K": {"900 K": 736}, "undoped_seebeck_coefficient_by_axis_microvolt_per_K": {"a": {"900 K": 440}, "b": {"900 K": 468}, "c": {"900 K": 398}}, "undoped_conductivity_over_relaxation_time_1e18_per_ohm_m_s": {"900 K": 0.0011}, "undoped_conductivity_over_relaxation_time_by_axis_1e18_per_ohm_m_s": {"a": {"900 K": 0.0013}, "b": {"900 K": 0.0011}, "c": {"900 K": 0.00092}}, "undoped_carriers_of_each_sign_per_cm3": {"900 K": 2.4e+16}, "fermi_level_above_the_conduction_band_bottom_eV": {"300 K": [-0.1, -0.04, 0.03, 0.15], "600 K": [-0.28, -0.16, -0.03, 0.12], "900 K": [-0.49, -0.31, -0.13, 0.08]}, "conductivity_mass_in_electron_masses": {"300 K": [1.3, 1.3, 1.4, 1.7], "600 K": [1.7, 1.7, 1.8, 2.2], "900 K": [2.4, 2.4, 2.4, 3.0]}, "seebeck_mass_in_electron_masses": {"300 K": [2.0, 2.0, 2.3, 2.3], "600 K": [2.2, 2.2, 2.2, 2.0], "900 K": [2.1, 2.1, 2.0, 1.8]}, "highest_power_factor_over_relaxation_time_1e10_W_per_m_K2_s": {"300 K": 12, "600 K": 19, "900 K": 20}, "doping_at_that_power_factor_per_cm3": {"300 K": 4e+20, "600 K": 4e+20, "900 K": 5e+20}, "seebeck_coefficient_at_that_power_factor_microvolt_per_K": {"300 K": -131, "600 K": -177, "900 K": -193}, "gap_of_these_bands_eV": 1.41}, "ground_state": {"method": "r²SCAN+rVV10", "program": "dft", "energy_above_hull_meV_per_atom": 73, "magnetic_order": "none"}, "notes_on_the_results": {"notes": ["The bands have a gap of 1.41 eV, against a gap of 1.49 eV without spin–orbit coupling.", "Within 0.3 eV of their bottom, the conduction bands have minima at the zone-boundary point k = (0, 0, 0.5) (one valley), at the zone-boundary point k = (0.5, 0.5, 0) (2 valleys, 0.05 eV higher) and at a point near k = (0, 1, 0.15) (2 valleys, in one spin–orbit branch, 0.29 eV higher). Here k is in the reciprocal axes of the conventional cell. Valleys with a barrier of under 15 meV between them count as one. Where the coupling parts the spins, a valley that is named for a point may lie beside it.", "At 900 K and light doping, the undoped crystal's own electrons and holes shrink the second set's values, which then hang on the gap.", "The undoped values hang on the gap, and the coefficient above all on the assumption that electrons and holes have the same relaxation time. At 900 K they hold only for a perfect crystal, since a real one's defects can outnumber so few carriers. At 300 and 600 K the gap is too wide for the sums to give them."]}, "run_times": {"this_property": ["r²SCAN single point, 2 runs (8 atoms): 10 s (36 k-points) and 20 s (150 k-points) on 4 vCPUs (AMD EPYC).", "r²SCAN single point with band energies, 3 runs (8 atoms, 36 k-points): from 11 s (bands at 10 k-points) to 25 s (bands at 66 k-points) on 4 vCPUs (AMD EPYC), summing to 52 s.", "r²SCAN+SOC single point with band energies, 3 runs (8 atoms, 36 k-points): from 15 s (bands at 36 k-points) to 67 s (bands at 155 k-points) on 16 vCPUs, summing to 2.1 min.", "BoltzTraP2, band interpolation and Boltzmann transport (8 atoms, 18 bands, 205 irreducible k-points): 6 s on 4 vCPUs (AMD EPYC).", "BoltzTraP2, band interpolation and search for valleys (8 atoms, 18 bands, 205 irreducible k-points): 3 s on 4 vCPUs (AMD EPYC).", "Together these used 40 vCPU-minutes."]}}